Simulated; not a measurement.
{"formula": "Na2Ti2As2O", "space_group": "I4/mmm", "property": "sound speeds, the Debye temperature, and rough estimates of the thermal conductivity", "method": {"name": "Christoffel's equation for sound, starting from the crystal as relaxed in LAK", "program": "VASP 6.6.1", "in_general": "The elastic constants, from strained cells in the ground state's own method, give the speeds and the Debye temperature. Cahill's model gives the conductivity of a glass, and Slack's formula a rough one for the crystal, with no scattering calculated and the anharmonicity guessed from Poisson's ratio. In our test on 51 measured crystals, with r²SCAN's elastic constants, Slack's was typically off by a factor of 2.6, either way. The ground state's own program gives the stresses. Our own scripts fit the elastic constants to them, and apply the published formulas."}, "structure": {"cell": {"a": 4.101, "c": 15.182}, "sites": [["Na", "4e", 0, 0, 0.18], ["Ti", "4c", 0, 0.5, 0], ["As", "4e", 0, 0, 0.3801], ["O", "2a", 0, 0, 0]], "relaxed_in": "LAK", "starting_structure": "a calculated one from the Materials Project"}, "values": {"longitudinal_sound_speed_of_a_polycrystal_in_km/s": null, "shear_sound_speed_of_a_polycrystal_in_km/s": null, "Debye_mean_of_the_sound_speeds_in_km/s": null, "highest_sound_speed_in_any_direction_in_km/s": null, "lowest_sound_speed_in_any_direction_in_km/s": null, "acoustic_impedance_of_a_polycrystal_in_MRayl": null, "Debye_temperature_from_the_elastic_constants_in_K": null, "least_lattice_thermal_conductivity_at_300_K_by_Cahill's_model_in_W/(m_K)": null, "lattice_thermal_conductivity_at_300_K_by_Slack's_formula_in_W/(m_K)": null}, "notes_on_the_results": {"notes": ["Sound, from the elastic constants by VASP's LAK: not settled, since a strained cell's calculation failed."]}, "run_times": {"this_calculation": ["The learned potential PET-OMat, finite-difference Hessian to precondition DFT's relaxation, 6 runs (28 atoms): 13 to 16 s each on 4 vCPUs (AMD EPYC), summing to 90 s.", "VASP, LAK relaxation in a fixed cell for the elastic constants, 5 runs (28 atoms, 6×6×6 k-mesh, spin-polarised): from 2.8 h (6 steps) to 9.6 h (10 steps) on 32 vCPUs, summing to 22 h.", "VASP, LAK relaxation in a fixed cell for the elastic constants, unfinished (28 atoms, 6×6×6 k-mesh, spin-polarised): 10 h on 32 vCPUs (Intel Xeon).", "Together these used 1035 vCPU-hours."]}}